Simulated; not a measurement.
{"formula": "CuC4N2H4Cl2", "space_group": "C2/m", "property": "lattice thermal conductivity", "of": {"temperature_K": 300}, "method": {"name": "the phonons' Boltzmann equation with three-phonon, four-phonon and isotope scattering but none by spins, and wave-like tunnelling between branches, on forces from r²SCAN+rVV10", "program": "The DFT code, and phono3py 4.13, with our own scripts for the force constants, the four-phonon rates and the isotopes' scattering", "known_error": "In our test of r²SCAN+rVV10 near 300 K on 14 crystals of layers or chains, and none of molecules, it was typically a factor of 1.4 from the measured value, and mostly too high. None of those was a metal or a magnet, or held hydrogen. Our first tests had four-phonon rates from the quartic constants alone. With this record's method, on r²SCAN's or r²SCAN+rVV10's forces from the DFT code, 68 crystals' conductivities near 300 K lay a median of 12% above their measured values, and missed them by a factor of 1.3 on average. Most of those have no molecular ion."}, "notes": ["The conductivity is a mean over directions, for the perfect lattice as it is at 0 K, whether or not that survives to this temperature.", "The force constants were fitted to the forces in 54 randomly displaced supercells, with Born charges found by perturbation theory with PBEsol+U, on the crystal as relaxed in that, with a U of 7 eV on Cu.", "Across weak bonds the value is the least sure: in three layered crystals, other random supercells moved it by 11 to 24%, and the ratio of the best direction to the worst by up to 37%.", "The strongest bonds set the cubic forces' share, which says little of a loosely held atom.", "The carriers' medians are weighted by the heat that each mode carries, and that of the free path needn't be the product of the other two. These medians follow whichever modes still carry the heat, so more scattering can raise them.", "The carriers' speed along a direction is only its part that way, and the figures that name no direction are of the mean.", "Branches are counted from the lowest at each wavevector.", "The phonons' mesh has 546 wavevectors, and a listed mode's share of the heat is that of all its equivalent wavevectors together. The modes nearest Γ also stand for the longer waves that the mesh misses, so their shares, and those of the lowest frequencies, depend on the mesh. The four-phonon rates are sampled at random, so the lifetime and share of a mode that is scattered mostly that way can be far off.", "Tunnelling between branches is in the conductivity, and is left out of the shares of the heat and of the medians.", "Hydrogen's zero-point motion is large, and its effect on the force constants is left out. In our test, r²SCAN gave LiH 1.5 times its measured conductivity, and NaH 3 times a pressed pellet's.", "The heat capacity and the diffusivity too are the vibrations' alone.", "Wavevectors q are in the reciprocal axes of the conventional cell.", "The remaining notes are on the crystal's structure and ground state.", "r²SCAN binds monovalent Cu in halides too weakly against divalent Cu and the metal, by 0.3 to 0.5 eV for each Cu atom in our tests against measurement. So it makes the real CuCl, CuBr and CuI unstable, and halides with less Cu too stable.", "Without a U, the gap in r²SCAN+rVV10 of a compound with moments on an open d shell can be several times too narrow.", "r²SCAN+rVV10 can choose the wrong magnetic order, or give one to a crystal that really has none."], "values": {"conductivity_W_per_m_K": 2.3, "conductivity_by_axis_W_per_m_K": {"a": 0.95, "b": 4.4, "c": 1.7}, "principal_conductivities_W_per_m_K": [0.89, 1.7, 4.4], "isotopically_pure_conductivity_W_per_m_K": 2.4, "conductivity_in_100_nm_grains_W_per_m_K": 2.0, "conductivity_by_axis_within_one_100_nm_grain_W_per_m_K": {"a": 0.79, "b": 3.8, "c": 1.4}, "frequency_below_which_heat_is_carried_in_100_nm_grains_cm-1": {"50%": 69, "90%": 238}, "percent_of_heat_by_the_lowest_three_branches_in_100_nm_grains": 61, "lattice_thermal_diffusivity_mm2_per_s": 1.3, "isochoric_heat_capacity_MJ_per_m3_K": 1.76, "heat_carriers": {"median_free_path_nm": 9.2, "median_speed_km_per_s": 2.3, "median_lifetime_ps": 3.4, "percent_of_heat_capacity_that_carries_half_the_heat": 2.1}, "heat_carriers_along_the_best_direction": {"median_speed_km_per_s": 2.3, "median_lifetime_ps": 2.5, "percent_of_heat_capacity_that_carries_half_the_heat": 1.6}, "heat_carriers_along_the_worst_direction": {"median_speed_km_per_s": 1.6, "median_lifetime_ps": 5.6, "percent_of_heat_capacity_that_carries_half_the_heat": 0.33}, "frequency_below_which_heat_is_carried_cm-1": {"50%": 63, "90%": 230}, "percent_of_heat_by_frequency_cm-1": {"0 to 50": 32, "50 to 100": 35, "100 to 150": 12, "150 to 200": 8, "200 to 250": 6, "250 to 300": 5, "over 300": 2}, "percent_of_heat_by_branch": {"1": 16, "2": 23, "3": 28, "4": 3, "5": 3, "6": 2, "7 to 39": 26}, "modes_that_carry_the_most_heat": [{"branch": 3, "at": "q = (0, 1/7, 1/13)", "equivalent_wavevectors": 4, "frequency_cm-1": 58, "speed_km_per_s": 7.0, "lifetime_ps": 6.2, "percent_of_heat": 4.3}, {"branch": 3, "at": "q = (1/3, 1/7, 0)", "equivalent_wavevectors": 4, "frequency_cm-1": 60, "speed_km_per_s": 7.0, "lifetime_ps": 4.4, "percent_of_heat": 3.6}, {"branch": 3, "at": "q = (0, 1/7, 0)", "equivalent_wavevectors": 2, "frequency_cm-1": 56, "speed_km_per_s": 7.7, "lifetime_ps": 5.9, "percent_of_heat": 2.7}, {"branch": 1, "at": "q = (0, 1/7, 0)", "equivalent_wavevectors": 2, "frequency_cm-1": 14, "speed_km_per_s": 2.1, "lifetime_ps": 67, "percent_of_heat": 2.3}, {"branch": 3, "at": "q = (1/3, 1/7, 1/13)", "equivalent_wavevectors": 4, "frequency_cm-1": 61, "speed_km_per_s": 6.2, "lifetime_ps": 4.2, "percent_of_heat": 2.2}, {"branch": 3, "at": "q = (1/3, 1/7, −1/13)", "equivalent_wavevectors": 4, "frequency_cm-1": 63, "speed_km_per_s": 6.4, "lifetime_ps": 3.5, "percent_of_heat": 2.2}, {"branch": 3, "at": "q = (0, 0, 1/13)", "equivalent_wavevectors": 2, "frequency_cm-1": 26, "speed_km_per_s": 3.6, "lifetime_ps": 20, "percent_of_heat": 2.0}, {"branch": 2, "at": "q = (0, 0, 1/13)", "equivalent_wavevectors": 2, "frequency_cm-1": 16, "speed_km_per_s": 2.3, "lifetime_ps": 40, "percent_of_heat": 1.7}], "heat_capacity_weighted_anharmonic_linewidth_percent_of_frequency": 2.5, "cubic_forces_at_classical_thermal_displacements_percent_of_harmonic": 12, "four_phonon_percent_of_heat_carrying_phonons_scattering": 19, "tunnelling_percent_of_conductivity": 7}, "structure": {"cell": {"a": 11.844, "b": 6.785, "c": 3.653, "beta": 96.85}, "sites": [["Cu", "2a", 0, 0, 0], ["C", "8j", 0.0922, 0.3979, 0.9353], ["N", "4g", 0, 0.2964, 0], ["H", "8j", 0.1664, 0.316, 0.8782], ["Cl", "4i", 0.1523, 0, 0.4487]], "relaxed_in": "r²SCAN+rVV10", "starting_structure": "a measured one from the Crystallography Open Database"}, "ground_state": {"method": "r²SCAN+rVV10", "program": "dft", "energy_above_hull_meV_per_atom": 218, "magnetic_order": "antiferromagnetic"}, "notes_on_the_results": {"notes": ["The isotopes' scattering is by Tamura's formula, with each atom's density of modes from our own sum over 25,641 wavevectors, in place of phono3py's widths.", "The four-phonon rates are our own sum of the golden rule. Beside the quartic constants, their amplitude has the cubic ones in second order, which cancel much of the quartic term where stiff bonds swing.", "Resonances, which the three-phonon rates already count, are subtracted from the four-phonon ones, and a rate that then falls below zero is set to zero.", "The direction of the lowest principal value lies 8° from the normal to b and c.", "The forces are those of the antiferromagnetic state that was calculated, at 0 K. Its spins then have less symmetry than the crystal, so the fit averages the force constants over their domains, and misses the harmonic forces by 0.4%. Heat that the spins carry is left out, and so is their scattering of phonons. That scattering would lower the lattice's part, above all where the spins are disordered. In our test at 300 K, MnF₂, MnO and MnTe, and NiO and Fe₂O₃ with a U, came out at 0.7 to 1.4 times their measured conductivities, but Cr₂O₃ at 3.4 times.", "The mean conductivity may not be converged, since in the relaxation-time approximation it changes by 12% between a coarser mesh of phonons and this one.", "The conductivity along a may not be converged, since the mesh of phonons has no more wavevectors along a than the coarser one that checks it.", "The value along b is rough, since in the relaxation-time approximation it changes by 23% between a coarser mesh of phonons and this one.", "The conductivity would be 27% higher without four-phonon scattering, and 4% lower in the relaxation-time approximation.", "Our own correction for the longest sound waves, which phono3py's mesh samples poorly, gives 11% of the conductivity.", "The grains' walls are taken to scatter every phonon. The conductivity in grains includes 0.17 W/(m K) of tunnelling, which was calculated again with the walls' scattering added to the modes' widths. The values by axis within one grain include tunnelling.", "Tunnelling isn't calculated again for the mean values without four-phonon scattering and with one isotope of each element, but is held at 0.17 W/(m K).", "By the fitted force constants, the lowest optical mode at Γ is 93 cm⁻¹, with 56% of its kinetic energy on Cl and 40% on Cu; and the lowest mode of the waves that double the cell, at the zone-boundary point q = (1, 0, 0), is 34 cm⁻¹, moving the atoms mostly along c, with 40% of its kinetic energy on Cu, 24% on Cl, 21% on C and 13% on N. Under 40 cm⁻¹ the fit can be off by tens of cm⁻¹, and can hide a weak instability. A mode can be low because its atoms are heavy, so these shares needn't show which atom is held most loosely.", "A separate calculation of its harmonic spectrum, by frozen waves, found no imaginary mode at its own wavevectors."]}, "run_times": {"this_property": ["Drawing of randomly displaced supercells: 2 s on 4 vCPUs (Intel Xeon).", "r²SCAN+rVV10 single point, 39 runs (spin-polarised): from 21 s (104 atoms, 9 k-points) to 75 s (130 atoms, 6 k-points) on 16 vCPUs, summing to 25 min.", "r²SCAN+rVV10 single point, 7 runs (spin-polarised): from 3 s (104 atoms, 2×2×2 k-mesh) to 5 s (130 atoms, 12 k-points) on one H100 GPU, summing to 28 s.", "r²SCAN+rVV10 single point, 12 runs (spin-polarised): from 50 s to 2.5 min (both of those: 104 atoms, 6 k-points) on 4 vCPUs, summing to 15 min.", "PBEsol+U single point, 2 runs (26 atoms, 36 k-points, spin-polarised): 15 to 17 s each on 4 vCPUs (Intel Xeon).", "PBEsol+U search for the lowest filling of the orbitals (26 atoms, 12 k-points, spin-polarised, light settings): 4 s on 4 vCPUs (AMD EPYC 9R05).", "PBEsol+U relaxation, 2 runs (26 atoms, 36 k-points, spin-polarised): 56 s (2 steps) and 78 s (13 steps) on 4 vCPUs (Intel Xeon).", "PBEsol+U relaxation (26 atoms, 144 k-points, spin-polarised, 2 steps): 14 s on 16 vCPUs (AMD EPYC).", "PBEsol+U single point with band energies, 2 runs (26 atoms, 144 k-points, spin-polarised): 13 s (bands at 30 k-points) and 24 s (bands at 156 k-points) on 16 vCPUs (AMD EPYC).", "PBEsol+U single point with band energies (26 atoms, 144 k-points, bands at 60 k-points, spin-polarised): 4 s on one H100 GPU.", "PBEsol+U DFPT permittivity and Born charges with their ground state (26 atoms, 80 k-points, 96-point k-mesh for the field's response in a reduced basis, spin-polarised): 2.3 min on 16 vCPUs (AMD EPYC).", "phono3py and our own script, phonon Boltzmann transport with three-phonon scattering and randomly sampled four-phonon processes, after a fit of force constants to given forces (13 atoms, 546 three-phonon q-points): 26 min on 16 vCPUs (AMD EPYC).", "Together these used 16 vCPU-hours and 31 s of an H100."]}}